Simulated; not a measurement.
{"subject": "Segregation of N as an interstitial to the coincidence interface of Al3Sc(111) with Ti-terminated TiN(111)", "series": ["Guests as interstitials at the coincidence interface of Al3Sc(111) with Ti-terminated TiN(111), in which the guest changes", "N as an interstitial at the interfaces of Al3Sc (L12), in which the other material or the faces that meet changes"], "method": "Plane-wave PAW r²SCAN, at a cutoff of 510 eV, with no spin–orbit coupling, zero-point energy or entropy. The periodic cell has 156 sites and one guest for every 0.87 nm² of the interface, 10.0 Å from its images. Its size is fixed, and its second interface, whose atoms are held, is 14.3 Å away across the Al3Sc. The learned potential PET-MAD proposed forms at the interface from 58 starts. r²SCAN relaxed 6 of those forms, mostly the likeliest to be lowest. The perfect crystal, in a cell of 108 sites, was searched likewise. Throughout, the perfect crystal included, the guest is an added atom. It may prefer another sort of site, which isn't compared here. A guest beside a vacancy wasn't tried, and a large one may lie lower there. Nor was it tried on the sites of the TiN or inside that, where it may lie lower. Relaxations ran to 0.015 eV/Å, looser than the program's default, on 4 k-points with a Gaussian smearing of 0.25 eV. Each energy is a single point on 28 k-points, at a smearing of 0.15 eV, with a search for lower electronic states, extrapolated to no smearing. In those the program solves a few k-points and interpolates to the rest, which isn't its default, and the search's trials take a coarser mesh. The other cells' meshes are about as dense. The other methods are such single points on r²SCAN's lowest structures, scaled to their own volume of Al3Sc: PBEsol (480 eV, lengths × 0.9961) and RPBE (480 eV, lengths × 1.0128). Neighbours are an element's atoms up to 1.25 times as far as its nearest. A Bader charge is left out where the program warned that the basins are ill-defined. A segregation energy is a form's energy less that of the guest's lowest form in the perfect crystal, so a negative one means that the interface binds it. Whether the guest would dissolve or precipitate isn't tested.", "known_errors": "In our tests on 6 cases at interfaces, twice the area moved the lowest segregation energy by 0.04 eV on average (8% of the mean size, and at most 0.11 eV), and the change in the work of separation by 0.07 eV on average (8% of the mean size, and at most 0.18 eV). Harder searches on other potentials found a form over 0.05 eV lower, in the bulk or at the interface, in none of 20 random cases, and on the faces in 4 of 20. None of those tests had a compound wire or SiO2. An added guest in a conducting compound has many forms. ", "lab_check": "Too few measurements could be compared to pass or fail our segregation energies at interfaces. Against the only one, a loosely measured enthalpy at Al's interface with Al₂O₃, r²SCAN bound the guest too weakly, by 57% of the measured size.", "clean_interface": {"method": "r²SCAN", "surface_cells_of_wire_and_partner": [1, 4], "angle_between_their_shortest_lattice_vectors_deg": 0.0, "wire_strain_percent": 0, "partner_principal_strains_percent": [-3.4, -3.4], "wire_thickness_A": 14.3, "partner_thickness_A": 9.7, "wire_atoms_in_a_full_layer": 12, "wire_atoms_added_at_the_interface": 0, "wires_outer_layers": [{"atoms": 12, "spacing_from_the_partners_first_layer_A": 2.33}], "pairs_across_the_interface": {"Al-N": {"shortest_A": 3.82}, "Al-Ti": {"shortest_A": 2.82, "within_3.37_A": {"pairs_per_nm2": 31.1, "mean_A": 2.82}}, "Sc-N": {"shortest_A": 4.02}, "Sc-Ti": {"shortest_A": 3.0, "within_3.96_A": {"pairs_per_nm2": 10.4, "mean_A": 3.0}}}, "work_of_separation_J_m2": 3.97, "work_of_parting_one_layer_within_the_wire_J_m2": 2.72, "found_by": "learned potentials' searches over translations and the number of the wire's formula units, with the lowest forms relaxed in r²SCAN. The orientation and termination were chosen, and the interface was kept sharp."}, "in_the_perfect_crystal": [{"form": "interstitial", "r²SCAN": {"nearest_site_of_the_clean_cell_A": 2.04, "guest_to_neighbours_A": {"Al": [2.02, 2.02, 2.02, 2.02], "Sc": [2.16, 2.16]}, "guest_Voronoi_volume_A3": 8.8, "largest_move_of_the_host_A": 0.12, "guest_Bader_charge_e": -2.69}}, {"form": "interstitial", "r²SCAN": {"nearest_site_of_the_clean_cell_A": 1.68, "guest_to_neighbours_A": {"Al": [1.83, 1.83, 1.84], "Sc": [2.06]}, "guest_Voronoi_volume_A3": 10.4, "largest_move_of_the_host_A": 0.15, "guest_Bader_charge_e": -2.44, "above_the_lowest_eV": 0.7}}], "at_the_interface": [{"form": "interstitial, 0.2 Å from the plane", "such_places_per_nm2": 10.37, "r²SCAN": {"nearest_site_of_the_clean_cell_A": 1.93, "guest_to_neighbours_A": {"Al": [1.96, 1.96], "Ti": [2.07, 2.11, 2.12], "Sc": [2.11], "N": [2.6]}, "guest_Voronoi_volume_A3": 8.6, "largest_move_of_the_host_A": 0.1, "segregation_energy_eV": -1.05}}, {"form": "interstitial, 2.5 Å from the plane", "such_places_per_nm2": 10.37, "r²SCAN": {"nearest_site_of_the_clean_cell_A": 1.98, "guest_to_neighbours_A": {"Al": [1.98, 1.98, 2.14, 2.14], "Sc": [2.1, 2.13]}, "guest_Voronoi_volume_A3": 8.9, "largest_move_of_the_host_A": 0.12, "guest_Bader_charge_e": -2.58, "segregation_energy_eV": -0.29}}, {"form": "interstitial, 1.3 Å from the plane", "such_places_per_nm2": 3.46, "r²SCAN": {"nearest_site_of_the_clean_cell_A": 1.73, "guest_to_neighbours_A": {"Al": [1.87, 1.87, 1.87], "Sc": [2.12], "Ti": [2.32]}, "guest_Voronoi_volume_A3": 10.0, "largest_move_of_the_host_A": 0.15, "segregation_energy_eV": -0.15}}, {"form": "interstitial, 0.2 Å from the plane, towards the TiN", "such_places_per_nm2": 3.46, "r²SCAN": {"nearest_site_of_the_clean_cell_A": 1.56, "guest_to_neighbours_A": {"Sc": [1.87], "Ti": [1.89, 1.89, 1.89]}, "guest_Voronoi_volume_A3": 10.4, "largest_move_of_the_host_A": 0.31, "guest_Bader_charge_e": -1.62, "segregation_energy_eV": 0.06}}, {"form": "interstitial, 0.2 Å from the plane", "such_places_per_nm2": 3.46, "r²SCAN": {"nearest_site_of_the_clean_cell_A": 1.86, "guest_to_neighbours_A": {"Al": [1.95, 1.95, 1.95], "Ti": [2.1, 2.1, 2.11], "N": [2.62]}, "guest_Voronoi_volume_A3": 8.3, "largest_move_of_the_host_A": 0.09, "guest_Bader_charge_e": -2.59, "segregation_energy_eV": 0.1}}], "lowest_form": {"segregation_energy_eV": {"r²SCAN": -1.05, "PBEsol": -1.04, "RPBE": -0.91}, "agreement": "The methods agree on the sign. In r²SCAN, PBEsol and RPBE the interface binds the guest. They span 0.14 eV, or 13% of the largest."}, "cohesion": {"method": "The cell is parted between its two materials by 13 Å of vacuum, with a dipole correction, and relaxed. The change in the work of separation is the guest's energy on the faces less that in its lowest form at the interface (Rice and Wang's measure), so a positive one strengthens it and a negative one embrittles it. This is ideal brittle parting, with no plasticity, and it matters only as far as the guest gathers there. r²SCAN relaxed 5 of the potential's forms on the faces. The two materials stay joined at the cell's second interface.", "lab_check": "This sort missed its lab check, of the sign of a guest's effect on adhesion. With the guest in the lowest form that counted on either face, r²SCAN (in some cases r²SCAN+rVV10) had the right sign in 12 of 13 cases where it lowers a measured adhesion, and in 6 of 11 where it raises one (3 of 11 before we found values on oxides' faces unsound, and stopped counting them). With the guest kept on the wire's face those were 9 of 13 and 9 of 11. Most of the measurements are loose, and a bare face can be far more reactive than a real one.", "doubts": ["Some of these results are doubtful; see the notes after them."], "with_the_guest_on_the_face_of_the_wire": {"form": "added, 0.8 Å beyond the outermost plane of the face of Al3Sc", "r²SCAN": {"guest_to_neighbours_A": {"Al": [1.82, 1.82], "Sc": [1.96]}, "largest_move_of_the_host_A": 0.24, "guest_Bader_charge_e": -2.2, "change_in_work_function_eV": 0.1, "segregation_energy_eV": -0.71}, "change_in_work_of_separation_eV_per_guest": {"r²SCAN": 0.34, "PBEsol": 0.55, "RPBE": 0.18}, "at_this_coverage": {"r²SCAN": {"J_m2": 0.06, "percent_of_the_clean_work": 1.6}}, "agreement": "The methods agree on the sign. In r²SCAN, PBEsol and RPBE it raises the work of this parting, which isn't the easiest. They span 0.37 eV, or 67% of the largest."}, "with_the_guest_on_the_face_of_the_other_material": {"form": "added, 1.1 Å beyond the outermost plane of the face of TiN", "r²SCAN": {"guest_to_neighbours_A": {"Ti": [1.92, 1.92, 1.92]}, "largest_move_of_the_host_A": 0.11, "guest_Bader_charge_e": -1.51, "change_in_work_function_eV": 0.06, "segregation_energy_eV": -1.9}, "change_in_work_of_separation_eV_per_guest": {"r²SCAN": -0.84, "PBEsol": -0.79, "RPBE": -1.07}, "at_this_coverage": {"r²SCAN": {"J_m2": -0.16, "percent_of_the_clean_work": -3.9}}, "agreement": "The methods agree on the sign. In r²SCAN, PBEsol and RPBE it lowers the work of separation of the interface. They span 0.28 eV, or 26% of the largest."}, "notes_on_the_results": {"doubts": ["In r²SCAN, PBEsol and RPBE, on the faces, the cell without the guest is magnetic, and the guest can change its moments.", "The clean Al3Sc parts more easily within itself, so this isn't where the joint would break, and its own atoms may also gain by staying on the other face."]}}, "structure": {"about": "The lowest form at the interface, relaxed in r²SCAN, in Å, from the guest outwards. The interface is normal to z.", "cell": [[8.669, 5.005, 0.0], [-8.669, 5.005, 0.0], [0.0, 0.0, 23.978]], "atoms": "N 0.00 0.00 0.00; Al 1.42 -0.88 -1.02; Al -0.05 1.67 -1.02; Ti 1.39 0.80 1.31; Sc -1.50 -0.87 -1.20; Ti -1.45 0.79 1.32; Ti -0.04 -1.65 1.32; N -0.03 -0.02 2.60; Al 2.88 1.66 -0.98; Al -2.92 1.68 -0.99; Al 0.00 -3.37 -0.99; Ti -0.05 3.31 1.34; Ti 2.85 -1.70 1.34; Ti -2.94 -1.70 1.35; N 1.40 2.47 2.52; N 2.85 -0.03 2.52; N -1.48 2.47 2.51; N 1.40 -2.52 2.51; Sc 1.42 0.82 -3.47; Al -1.49 0.84 -3.44; Al -0.01 -1.71 -3.44; N -2.93 -0.03 2.50; N -1.49 -2.53 2.50; Ti -0.04 1.66 3.76; Ti 1.42 -0.87 3.76; Ti -1.50 -0.87 3.75; Al 2.80 -3.34 -0.96; Al -1.49 4.09 -0.96; Sc 4.27 -0.86 -1.17; Sc 1.39 4.13 -1.17; Ti 2.85 3.30 1.34; Ti 4.29 0.81 1.34; Al -4.39 -0.92 -0.97; Ti -2.92 3.29 1.33; Ti 1.40 -4.18 1.33; Ti -4.37 0.80 1.27; Al 2.85 -1.70 -3.47; Al -0.04 3.32 -3.47; Al -2.95 -1.71 -3.46; Ti 2.85 1.64 3.74; Ti -2.93 1.64 3.73; Ti -0.04 -3.36 3.73; N 1.41 0.81 5.02; N -1.49 0.81 5.02; N -0.04 -1.70 5.01; N 4.29 2.47 2.50; Al 2.87 3.31 -3.45; Al 4.30 0.84 -3.45; Al 1.40 -4.17 -3.44; Al -2.92 3.30 -3.45; N -4.37 2.46 2.49; Sc -4.38 0.81 -3.43; Ti 1.40 4.16 3.73; Ti 4.30 -0.87 3.73; Ti -4.38 -0.87 3.73; Al -0.04 -0.02 -5.82; Al 5.68 1.66 -0.97; N -0.04 3.32 5.01; N 2.85 -1.70 5.01; N -2.93 -1.70 5.01; N 5.75 -0.03 2.49; Ti -0.04 -0.03 6.29; N -5.81 -0.02 2.49; Sc 1.40 -2.53 -5.80; Sc -1.49 2.48 -5.80; Al 1.41 2.47 -5.83; Al 2.85 -0.02 -5.83; Al -2.94 -0.02 -5.82; Al -1.49 -2.54 -5.82; N 2.85 3.31 5.01; N 4.30 0.81 5.01; N -2.92 3.31 5.01; N 1.41 -4.19 5.01; N -4.37 0.81 5.01; Ti 1.41 2.48 6.29; Ti 2.86 -0.03 6.29; Ti -1.49 2.48 6.29; Ti 1.40 -2.53 6.29; Ti -2.93 -0.02 6.29; Ti -1.48 -2.53 6.29; Ti 5.73 1.64 3.73; Ti -5.81 1.64 3.73; Ti 7.18 0.82 1.27; Sc 4.29 2.48 -5.80; Al -4.37 2.47 -5.82; N -0.03 1.64 7.52; N 1.41 -0.85 7.52; N -1.48 -0.86 7.51; Sc 7.18 0.81 -3.43; Ti 4.30 2.48 6.29; Ti -0.04 4.97 6.29; Ti 4.29 -2.53 6.29; Ti 7.19 -0.85 3.73; Al 5.74 -0.02 -5.82; N 2.84 1.64 7.52; Al -5.82 -0.02 -5.82; N -2.94 1.64 7.52; N -0.05 -3.37 7.52; Al -0.03 1.64 -8.17; Al 1.41 -0.85 -8.17; Sc -1.48 -0.86 -8.19; Ti 5.74 -0.03 6.29; Ti -5.82 -0.03 6.29; N 1.41 4.14 7.51; N 4.30 -0.86 7.51; N -4.37 -0.85 7.52; N 7.18 0.81 5.01; Al 2.85 1.64 -8.18; Al -2.93 1.64 -8.17; Al -0.04 -3.36 -8.17; Ti -1.48 0.80 8.68; Ti -0.05 -1.69 8.68; Ti 1.41 0.81 8.75; N 8.62 -0.02 2.49; Sc 1.41 4.15 -8.19; Sc 4.30 -0.86 -8.19; Ti -0.03 3.31 8.68; Ti 2.86 -1.69 8.68; Al -4.37 -0.85 -8.17; Ti -2.92 -1.69 8.68; N 5.75 1.64 7.52; N -5.81 1.64 7.52; Ti 2.84 3.31 8.68; Ti 4.30 0.80 8.68; Ti -4.37 0.81 8.75; Al 5.74 1.64 -8.17; Al -5.81 1.64 -8.17; Al 8.62 -0.02 -5.82; N 7.19 -0.85 7.52; Ti 5.73 -1.69 8.68; Al -1.48 0.78 -10.54; Al -0.06 -1.68 -10.54; Sc 1.41 0.81 -10.56; Al 7.19 -0.85 -8.17; Al -0.09 -0.05 10.98; Al -0.02 3.32 -10.54; Al 2.87 -1.68 -10.54; Al -2.91 -1.68 -10.54; Ti -7.26 0.80 8.68; Ti 7.19 0.81 8.75; Al -2.88 -0.05 10.98; Al -1.48 -2.48 10.98; Al 1.41 2.53 10.98; Al 2.90 -0.05 10.98; Al 2.83 3.32 -10.54; Al 4.30 0.78 -10.54; Sc -4.37 0.81 -10.55; Sc -1.48 2.48 11.17; Sc 1.41 -2.53 11.17; Al 0.01 4.95 10.98; Al 4.30 -2.48 10.98; Al 5.72 -1.68 -10.54; Sc 4.30 2.48 11.17; Al 5.69 -0.05 10.98; Al -5.86 -0.05 10.98; Sc 7.19 0.81 -10.55; Al -7.26 0.78 -10.54"}, "run_times": ["relaxations with the learned potential PET-MAD, which propose the guest's sites, 3 runs (108 to 156 atoms): 136 to 474 s each on 16 vCPUs (AMD EPYC).", "r²SCAN relaxation, 11 runs (108 to 157 atoms): 79 to 479 s each on 8 vCPUs (AMD EPYC, Intel Xeon).", "r²SCAN single point, with a search for lower electronic states, in the DFT code, 3 runs (108 to 109 atoms): 355 to 442 s each on 8 vCPUs (AMD EPYC).", "PBEsol stresses of the perfect crystal, for its lattice, in the DFT code (4 atoms): 5 s on 16 vCPUs (AMD EPYC).", "PBEsol single point, with a search for lower electronic states, in the DFT code, 2 runs (108 to 109 atoms): 115 to 137 s each on 8 vCPUs (AMD EPYC).", "RPBE stresses of the perfect crystal, for its lattice, in the DFT code (4 atoms): 5 s on 16 vCPUs (AMD EPYC).", "RPBE single point, with a search for lower electronic states, in the DFT code, 2 runs (108 to 109 atoms): 137 to 166 s each on 8 vCPUs (AMD EPYC).", "r²SCAN single point, with a search for lower electronic states, in the DFT code, 5 runs (156 to 157 atoms): 36 to 145 s each on one H200.", "r²SCAN single point, with a search for lower electronic states, in the DFT code, 5 runs (157 atoms): 461 to 924 s each on 16 vCPUs (AMD EPYC, Intel Xeon).", "PBEsol single point, with a search for lower electronic states, in the DFT code (157 atoms): 402 s on 16 vCPUs (AMD EPYC).", "PBEsol single point, with a search for lower electronic states, in the DFT code, 5 runs (156 to 157 atoms): 19 to 87 s each on one H200.", "RPBE single point, with a search for lower electronic states, in the DFT code (157 atoms): 244 s on 16 vCPUs (AMD EPYC).", "RPBE single point, with a search for lower electronic states, in the DFT code, 5 runs (156 to 157 atoms): 28 to 82 s each on one H200.", "r²SCAN relaxation, 4 runs (156 to 157 atoms): 23 to 30 s each on one H200.", "r²SCAN relaxation, 3 runs (157 atoms): 521 to 635 s each on 16 vCPUs (AMD EPYC, Intel Xeon)."]}